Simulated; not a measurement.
{"material": "amorphous Y₀.₉B₀.₁O₁.₅ on 4H-SiC", "family": "amorphous insulators on GaN and silicon carbide", "design": {"channel": "4H-SiC", "host": "Y", "guest": "B", "share": 0.1, "nitrogen": 0}, "what": "one periodic stack of amorphous Y₀.₉B₀.₁O₁.₅ and 4H-SiC(0001), with two interfaces", "formula": "Y34B4C120H24O69Si120", "method": "Quenched from the melt with the learned potential PET-MAD, and partly relaxed in r²SCAN with the channel's inner planes held. The barriers use this stack's line-up, HSE06 edges for the channel, and dielectric-dependent PBE0 edges for the vibrating glass. The channel is two mirrored halves, whose backs are capped with hydrogen and face each other across a gap.", "check_against_measurements": {"summary": "Barriers for holes were compared with 18 photoemission values from three groups, mostly of simple oxides on GaN. A change of insulator within one group's values was 0.63 eV off, against 1.03 eV for predicting no change, but among the metal oxides alone it was hardly better than predicting no change. Barriers for electrons failed the same check (1.6 eV off, no better than no change), and oxynitrides, the interface's own dipole and the other properties are unchecked.", "properties": {"barrier for holes": {"bar": "missed, with an error in a change of 0.63 eV, where 0.5 was allowed and predicting no change gives 1.03", "least_change_taken_as_resolved": "0.65 eV"}}, "failed": {"barrier for electrons": "an error in a change of 1.63 eV, against a bar of 0.50 and 1.60 for predicting no change"}}, "known_limit": "Against 12 measured cases on GaN and SiC, ten of this method's conduction edges were within about 0.8 eV, as often high as low. MgO's was about 3 eV too low, and that of an oxide of Al and Ti 1.5 eV too high. So a change in the barrier for electrons between insulators was no better than predicting none.", "caveats": ["By our own rule, a cell is partly crystallised if its cations' strongest Bragg peak is over half a perfect crystal's. Glassy ones have 0.15 to 0.4 of it, and some lie between.", "The hybrid's gaps of these glasses can miss those of real films by about 2 eV either way. Silica's is 9.9 eV against a measured 8.9 (Afanas'ev and Stesmans, 2000), and MgO's barriers on GaN are 2.3 eV for holes and 0.1 for electrons, against a measured 1.2 and 2.8 (Supardan and colleagues, 2019)."], "quench_ps": 13.8, "partly_crystallised": false, "strongest_bragg_peak_of_the_cations": 0.465, "barriers_ev": {"electrons": 0.08, "holes": 2.731}, "r2scan_gap_at_one_k_point_ev": 2.779, "largest_force_left_ev_angstrom": 0.07, "structure_from_learned_potential": {"lattice_angstrom": [[9.228, 5.328, 0.0], [-9.228, 5.328, 0.0], [0.0, 0.0, 44.882]], "sites_fractional": [["Si", 0.9985, 0.5031, 0.6103], ["Si", 0.1693, 0.8321, 0.6115], ["Si", 0.0078, 0.002, 0.609], ["Si", 0.1684, 0.3327, 0.6109], ["Si", 0.3305, 0.6619, 0.6105], ["Si", 0.3342, 0.169, 0.6109], ["Si", 0.5013, 0.505, 0.6116], ["Si", 0.6731, 0.8387, 0.6106], ["Si", 0.5037, 0.9995, 0.6108], ["Si", 0.6655, 0.3341, 0.6119], ["Si", 0.832, 0.668, 0.6112], ["Si", 0.8383, 0.1715, 0.6109], ["C", 0.1668, 0.6673, 0.5964], ["C", 0.3354, 0.001, 0.5976], ["C", 0.1705, 0.1689, 0.5957], ["C", 0.3343, 0.4989, 0.5966], ["C", 0.5011, 0.8318, 0.5971], ["C", 0.501, 0.3364, 0.5976], ["C", 0.6673, 0.6694, 0.5967], ["C", 0.8391, 0.0048, 0.5967], ["C", 0.6692, 0.1689, 0.5974], ["C", 0.8306, 0.5001, 0.597], ["C", 0.0023, 0.8318, 0.5968], ["C", 0.0024, 0.3368, 0.5968], ["Si", 0.1666, 0.6669, 0.5545], ["Si", 0.3334, 1.0, 0.555], ["Si", 0.1676, 0.1674, 0.5542], ["Si", 0.3336, 0.4997, 0.5546], ["Si", 0.5001, 0.8328, 0.5548], ["Si", 0.5002, 0.3341, 0.555], ["Si", 0.6664, 0.6669, 0.5547], ["Si", 0.8342, 0.001, 0.5545], ["Si", 0.6672, 0.1673, 0.5549], ["Si", 0.8324, 0.4997, 0.5548], ["Si", 0.0004, 0.8326, 0.5546], ["Si", 0.0003, 0.3339, 0.5547], ["C", 0.1667, 0.5, 0.5406], ["C", 0.3333, 0.8333, 0.5406], ["C", 0.1667, 1.0, 0.5406], ["C", 0.3333, 0.3333, 0.5406], ["C", 0.5, 0.6667, 0.5406], ["C", 0.5, 0.1667, 0.5406], ["C", 0.6667, 0.5, 0.5406], ["C", 0.8333, 0.8333, 0.5406], ["C", 0.6667, 1.0, 0.5406], ["C", 0.8333, 0.3333, 0.5406], ["C", 0.0, 0.6667, 0.5406], ["C", 0.0, 0.1667, 0.5406], ["Si", 0.1667, 0.5, 0.4984], ["Si", 0.3333, 0.8333, 0.4984], ["Si", 0.1667, 1.0, 0.4984], ["Si", 0.3333, 0.3333, 0.4984], ["Si", 0.5, 0.6667, 0.4984], ["Si", 0.5, 0.1667, 0.4984], ["Si", 0.6667, 0.5, 0.4984], ["Si", 0.8333, 0.8333, 0.4984], ["Si", 0.6667, 1.0, 0.4984], ["Si", 0.8333, 0.3333, 0.4984], ["Si", 0.0, 0.6667, 0.4984], ["Si", 0.0, 0.1667, 0.4984], ["C", 0.1667, 0.6667, 0.4843], ["C", 0.3333, 0.0, 0.4843], ["C", 0.1667, 0.1667, 0.4843], ["C", 0.3333, 0.5, 0.4843], ["C", 0.5, 0.8333, 0.4843], ["C", 0.5, 0.3333, 0.4843], ["C", 0.6667, 0.6667, 0.4843], ["C", 0.8333, 0.0, 0.4843], ["C", 0.6667, 0.1667, 0.4843], ["C", 0.8333, 0.5, 0.4843], ["C", 0.0, 0.8333, 0.4843], ["C", 0.0, 0.3333, 0.4843], ["Si", 0.1667, 0.6667, 0.4423], ["Si", 0.3333, 0.0, 0.4423], ["Si", 0.1667, 0.1667, 0.4423], ["Si", 0.3333, 0.5, 0.4423], ["Si", 0.5, 0.8333, 0.4423], ["Si", 0.5, 0.3333, 0.4423], ["Si", 0.6667, 0.6667, 0.4423], ["Si", 0.8333, 0.0, 0.4423], ["Si", 0.6667, 0.1667, 0.4423], ["Si", 0.8333, 0.5, 0.4423], ["Si", 0.0, 0.8333, 0.4423], ["Si", 0.0, 0.3333, 0.4423], ["C", 1.0, 0.5, 0.4284], ["C", 0.1667, 0.8333, 0.4284], ["C", 0.0, 0.0, 0.4284], ["C", 0.1667, 0.3333, 0.4284], ["C", 0.3333, 0.6667, 0.4284], ["C", 0.3333, 0.1667, 0.4284], ["C", 0.5, 0.5, 0.4284], ["C", 0.6667, 0.8333, 0.4284], ["C", 0.5, 1.0, 0.4284], ["C", 0.6667, 0.3333, 0.4284], ["C", 0.8333, 0.6667, 0.4284], ["C", 0.8333, 0.1667, 0.4284], ["Si", 1.0, 0.5, 0.3862], ["Si", 0.1667, 0.8333, 0.3862], ["Si", 0.0, 0.0, 0.3862], ["Si", 0.1667, 0.3333, 0.3862], ["Si", 0.3333, 0.6667, 0.3862], ["Si", 0.3333, 0.1667, 0.3862], ["Si", 0.5, 0.5, 0.3862], ["Si", 0.6667, 0.8333, 0.3862], ["Si", 0.5, 1.0, 0.3862], ["Si", 0.6667, 0.3333, 0.3862], ["Si", 0.8333, 0.6667, 0.3862], ["Si", 0.8333, 0.1667, 0.3862], ["C", 0.1667, 0.6667, 0.3721], ["C", 0.3333, 0.0, 0.3721], ["C", 0.1667, 0.1667, 0.3721], ["C", 0.3333, 0.5, 0.3721], ["C", 0.5, 0.8333, 0.3721], ["C", 0.5, 0.3333, 0.3721], ["C", 0.6667, 0.6667, 0.3721], ["C", 0.8333, 0.0, 0.3721], ["C", 0.6667, 0.1667, 0.3721], ["C", 0.8333, 0.5, 0.3721], ["C", 0.0, 0.8333, 0.3721], ["C", 0.0, 0.3333, 0.3721], ["H", 0.1667, 0.6667, 0.3483], ["H", 0.3333, 0.0, 0.3483], ["H", 0.1667, 0.1667, 0.3483], ["H", 0.3333, 0.5, 0.3483], ["H", 0.5, 0.8333, 0.3483], ["H", 0.5, 0.3333, 0.3483], ["H", 0.6667, 0.6667, 0.3483], ["H", 0.8333, 0.0, 0.3483], ["H", 0.6667, 0.1667, 0.3483], ["H", 0.8333, 0.5, 0.3483], ["H", 0.0, 0.8333, 0.3483], ["H", 0.0, 0.3333, 0.3483], ["Si", 0.9987, 0.4982, 0.9994], ["Si", 0.1645, 0.8328, 0.9988], ["Si", 0.9979, 0.9972, 0.9996], ["Si", 0.1673, 0.3293, 0.9998], ["Si", 0.3255, 0.661, 0.0006], ["Si", 0.3336, 0.1679, 0.0005], ["Si", 0.4997, 0.5057, 0.9995], ["Si", 0.6617, 0.8354, 0.0008], ["Si", 0.5021, 0.0058, 0.0004], ["Si", 0.6649, 0.3347, 0.9997], ["Si", 0.8325, 0.6685, 0.9996], ["Si", 0.8358, 0.1685, 0.9994], ["C", 0.1627, 0.6663, 0.0137], ["C", 0.332, 0.9997, 0.0134], ["C", 0.1648, 0.1631, 0.014], ["C", 0.3316, 0.4989, 0.0143], ["C", 0.4942, 0.8328, 0.0137], ["C", 0.4994, 0.3364, 0.0137], ["C", 0.6668, 0.67, 0.0138], ["C", 0.8322, 0.0, 0.0136], ["C", 0.6687, 0.1699, 0.0141], ["C", 0.8325, 0.5007, 0.013], ["C", 0.9995, 0.8326, 0.0139], ["C", 0.0016, 0.3339, 0.0137], ["Si", 0.1657, 0.6666, 0.0559], ["Si", 0.3328, 0.9996, 0.0558], ["Si", 0.1662, 0.1659, 0.056], ["Si", 0.333, 0.4997, 0.0561], ["Si", 0.4988, 0.8332, 0.0561], ["Si", 0.4999, 0.334, 0.0559], ["Si", 0.6669, 0.6673, 0.056], ["Si", 0.8334, 0.0001, 0.0559], ["Si", 0.6672, 0.1675, 0.056], ["Si", 0.8333, 0.5001, 0.0557], ["Si", 0.0001, 0.8332, 0.0559], ["Si", 0.0003, 0.3336, 0.0558], ["C", 0.1667, 0.5, 0.07], ["C", 0.3333, 0.8333, 0.07], ["C", 0.1667, 1.0, 0.07], ["C", 0.3333, 0.3333, 0.07], ["C", 0.5, 0.6667, 0.07], ["C", 0.5, 0.1667, 0.07], ["C", 0.6667, 0.5, 0.07], ["C", 0.8333, 0.8333, 0.07], ["C", 0.6667, 1.0, 0.07], ["C", 0.8333, 0.3333, 0.07], ["C", 0.0, 0.6667, 0.07], ["C", 0.0, 0.1667, 0.07], ["Si", 0.1667, 0.5, 0.1122], ["Si", 0.3333, 0.8333, 0.1122], ["Si", 0.1667, 1.0, 0.1122], ["Si", 0.3333, 0.3333, 0.1122], ["Si", 0.5, 0.6667, 0.1122], ["Si", 0.5, 0.1667, 0.1122], ["Si", 0.6667, 0.5, 0.1122], ["Si", 0.8333, 0.8333, 0.1122], ["Si", 0.6667, 1.0, 0.1122], ["Si", 0.8333, 0.3333, 0.1122], ["Si", 0.0, 0.6667, 0.1122], ["Si", 0.0, 0.1667, 0.1122], ["C", 0.1667, 0.6667, 0.1263], ["C", 0.3333, 0.0, 0.1263], ["C", 0.1667, 0.1667, 0.1263], ["C", 0.3333, 0.5, 0.1263], ["C", 0.5, 0.8333, 0.1263], ["C", 0.5, 0.3333, 0.1263], ["C", 0.6667, 0.6667, 0.1263], ["C", 0.8333, 0.0, 0.1263], ["C", 0.6667, 0.1667, 0.1263], ["C", 0.8333, 0.5, 0.1263], ["C", 0.0, 0.8333, 0.1263], ["C", 0.0, 0.3333, 0.1263], ["Si", 0.1667, 0.6667, 0.1683], ["Si", 0.3333, 0.0, 0.1683], ["Si", 0.1667, 0.1667, 0.1683], ["Si", 0.3333, 0.5, 0.1683], ["Si", 0.5, 0.8333, 0.1683], ["Si", 0.5, 0.3333, 0.1683], ["Si", 0.6667, 0.6667, 0.1683], ["Si", 0.8333, 0.0, 0.1683], ["Si", 0.6667, 0.1667, 0.1683], ["Si", 0.8333, 0.5, 0.1683], ["Si", 0.0, 0.8333, 0.1683], ["Si", 0.0, 0.3333, 0.1683], ["C", 1.0, 0.5, 0.1822], ["C", 0.1667, 0.8333, 0.1822], ["C", 0.0, 0.0, 0.1822], ["C", 0.1667, 0.3333, 0.1822], ["C", 0.3333, 0.6667, 0.1822], ["C", 0.3333, 0.1667, 0.1822], ["C", 0.5, 0.5, 0.1822], ["C", 0.6667, 0.8333, 0.1822], ["C", 0.5, 1.0, 0.1822], ["C", 0.6667, 0.3333, 0.1822], ["C", 0.8333, 0.6667, 0.1822], ["C", 0.8333, 0.1667, 0.1822], ["Si", 1.0, 0.5, 0.2244], ["Si", 0.1667, 0.8333, 0.2244], ["Si", 0.0, 0.0, 0.2244], ["Si", 0.1667, 0.3333, 0.2244], ["Si", 0.3333, 0.6667, 0.2244], ["Si", 0.3333, 0.1667, 0.2244], ["Si", 0.5, 0.5, 0.2244], ["Si", 0.6667, 0.8333, 0.2244], ["Si", 0.5, 1.0, 0.2244], ["Si", 0.6667, 0.3333, 0.2244], ["Si", 0.8333, 0.6667, 0.2244], ["Si", 0.8333, 0.1667, 0.2244], ["C", 0.1667, 0.6667, 0.2385], ["C", 0.3333, 0.0, 0.2385], ["C", 0.1667, 0.1667, 0.2385], ["C", 0.3333, 0.5, 0.2385], ["C", 0.5, 0.8333, 0.2385], ["C", 0.5, 0.3333, 0.2385], ["C", 0.6667, 0.6667, 0.2385], ["C", 0.8333, 0.0, 0.2385], ["C", 0.6667, 0.1667, 0.2385], ["C", 0.8333, 0.5, 0.2385], ["C", 0.0, 0.8333, 0.2385], ["C", 0.0, 0.3333, 0.2385], ["H", 0.1667, 0.6667, 0.2623], ["H", 0.3333, 0.0, 0.2623], ["H", 0.1667, 0.1667, 0.2623], ["H", 0.3333, 0.5, 0.2623], ["H", 0.5, 0.8333, 0.2623], ["H", 0.5, 0.3333, 0.2623], ["H", 0.6667, 0.6667, 0.2623], ["H", 0.8333, 0.0, 0.2623], ["H", 0.6667, 0.1667, 0.2623], ["H", 0.8333, 0.5, 0.2623], ["H", 0.0, 0.8333, 0.2623], ["H", 0.0, 0.3333, 0.2623], ["O", 0.6374, 0.3274, 0.9004], ["O", 0.0033, 0.4992, 0.9624], ["O", 0.3383, 0.1701, 0.9637], ["O", 0.8392, 0.1305, 0.8975], ["Y", 0.6339, 0.6954, 0.6818], ["B", 0.9706, 0.1357, 0.9], ["O", 0.6469, 0.8384, 0.964], ["Y", 0.8791, 0.3965, 0.7475], ["Y", 0.9893, 0.6351, 0.8024], ["O", 0.1508, 0.6351, 0.7031], ["O", 0.6712, 0.1929, 0.7519], ["Y", 0.4907, 0.3424, 0.6786], ["O", 0.1635, 0.5068, 0.8423], ["O", 0.3787, 0.5276, 0.7682], ["O", 0.34, 0.6261, 0.9029], ["O", 0.0292, 0.0062, 0.6451], ["O", 0.3156, 0.2981, 0.8108], ["O", 0.8314, 0.6905, 0.9017], ["Y", 0.9845, 0.8481, 0.8629], ["O", 0.654, 0.3257, 0.6491], ["Y", 0.6725, 0.1655, 0.6792], ["O", 0.504, 0.5179, 0.9634], ["O", 0.14, 0.8322, 0.8987], ["Y", 0.1816, 0.9935, 0.6776], ["O", 0.6925, 0.1806, 0.8508], ["O", 0.0249, 0.5093, 0.8982], ["O", 0.314, 0.6471, 0.6465], ["O", 0.5633, 0.3811, 0.7926], ["O", 0.4807, 0.5106, 0.8913], ["Y", 0.4644, 0.8287, 0.9376], ["O", 0.0909, 0.273, 0.8955], ["B", 0.4721, 0.6308, 0.8984], ["O", 0.4033, 0.0406, 0.6966], ["O", 0.8938, 0.6097, 0.7557], ["B", 0.4609, 0.3389, 0.8143], ["O", 0.9907, 0.5095, 0.6466], ["O", 0.8439, 0.1765, 0.6483], ["O", 0.6975, 0.9945, 0.7003], ["O", 0.1783, 0.8137, 0.8268], ["O", 0.9583, 0.8595, 0.6986], ["Y", 0.0881, 0.4261, 0.6772], ["Y", 0.6607, 0.9454, 0.7471], ["Y", 0.4655, 0.1267, 0.8729], ["O", 0.0379, 0.2059, 0.7076], ["O", 0.8357, 0.6759, 0.9628], ["Y", 0.2048, 0.0265, 0.8039], ["O", 0.1862, 0.6286, 0.7837], ["O", 0.6603, 0.9868, 0.7993], ["O", 0.3093, 0.6483, 0.9639], ["O", 0.4282, 0.869, 0.7526], ["O", 0.1775, 0.8319, 0.649], ["O", 0.4979, 0.328, 0.8441], ["Y", 0.4177, 0.0957, 0.7436], ["O", 0.4513, 0.6882, 0.704], ["O", 0.1864, 0.9897, 0.7543], ["Y", 0.3839, 0.8409, 0.803], ["O", 0.8087, 0.8973, 0.8503], ["Y", 0.9473, 0.339, 0.8589], ["Y", 0.6985, 0.1905, 0.933], ["O", 0.3309, 0.1725, 0.6477], ["Y", 0.1517, 0.4565, 0.9332], ["Y", 0.9847, 0.6501, 0.9303], ["O", 0.505, 0.5135, 0.6487], ["Y", 0.295, 0.6385, 0.7405], ["Y", 0.3674, 0.8132, 0.6781], ["Y", 0.2121, 0.699, 0.8685], ["Y", 0.8907, 0.029, 0.6762], ["O", 0.9686, 0.8701, 0.8], ["O", 0.8396, 0.1723, 0.9633], ["Y", 0.9424, 0.8412, 0.7477], ["O", 0.8855, 0.6099, 0.8461], ["O", 0.4243, 0.0645, 0.7988], ["Y", 0.5611, 0.5107, 0.7512], ["O", 0.8933, 0.3886, 0.8007], ["O", 0.5135, 0.9954, 0.647], ["O", 0.6577, 0.3332, 0.9628], ["O", 0.3359, 0.1921, 0.9017], ["O", 0.9939, 0.9841, 0.9629], ["O", 0.6951, 0.8537, 0.6469], ["O", 0.5932, 0.7674, 0.9034], ["Y", 0.6895, 0.5112, 0.8716], ["O", 0.432, 0.8478, 0.851], ["Y", 0.6638, 0.208, 0.8029], ["Y", 0.875, 0.0117, 0.8087], ["Y", 0.1771, 0.0188, 0.9321], ["Y", 0.1753, 0.4184, 0.7977], ["Y", 0.6521, 0.955, 0.8671], ["O", 0.4401, 0.3016, 0.7262], ["Y", 0.8003, 0.8284, 0.9342], ["O", 0.5321, 0.0114, 0.9042], ["O", 0.1728, 0.3215, 0.9638], ["O", 0.7028, 0.7622, 0.747], ["Y", 0.907, 0.6012, 0.6834], ["O", 0.6772, 0.5356, 0.7021], ["O", 0.0603, 0.3401, 0.7514], ["B", 0.0119, 0.205, 0.7376], ["O", 0.9836, 0.0142, 0.9042], ["O", 0.8245, 0.6678, 0.6473], ["O", 0.1639, 0.3266, 0.6468], ["O", 0.1875, 0.0588, 0.8516], ["Y", 0.252, 0.2741, 0.8625], ["O", 0.5142, 0.0184, 0.9638], ["O", 0.93, 0.0778, 0.7543], ["Y", 0.4908, 0.3545, 0.9351], ["O", 0.1589, 0.8319, 0.9616], ["O", 0.0294, 0.2188, 0.8297], ["O", 0.8642, 0.3742, 0.6993]]}, "structure_after_r2scan": {"lattice_angstrom": [[9.228, 5.328, 0.0], [-9.228, 5.328, 0.0], [0.0, 0.0, 44.882]], "sites_fractional": [["Si", 0.9992, 0.5032, 0.6108], ["Si", 0.1672, 0.834, 0.6117], ["Si", 0.0078, 0.0039, 0.6093], ["Si", 0.1687, 0.3362, 0.6115], ["Si", 0.339, 0.6663, 0.6104], ["Si", 0.3361, 0.171, 0.611], ["Si", 0.4992, 0.4989, 0.6093], ["Si", 0.6729, 0.8373, 0.6094], ["Si", 0.5008, 0.997, 0.6106], ["Si", 0.6667, 0.3323, 0.6111], ["Si", 0.8314, 0.6662, 0.6109], ["Si", 0.8381, 0.1694, 0.6116], ["C", 0.1701, 0.6688, 0.5978], ["C", 0.3342, 0.0011, 0.5978], ["C", 0.1711, 0.1712, 0.5963], ["C", 0.3339, 0.4997, 0.5961], ["C", 0.5035, 0.8339, 0.5961], ["C", 0.5023, 0.3339, 0.5965], ["C", 0.6666, 0.6673, 0.5963], ["C", 0.8394, 0.0044, 0.5967], ["C", 0.6688, 0.166, 0.5977], ["C", 0.8322, 0.4998, 0.5967], ["C", 0.0013, 0.8328, 0.597], ["C", 0.0012, 0.3361, 0.5973], ["Si", 0.1673, 0.6672, 0.555], ["Si", 0.333, 0.0, 0.555], ["Si", 0.1678, 0.1679, 0.5545], ["Si", 0.333, 0.4997, 0.5544], ["Si", 0.5005, 0.8332, 0.5544], ["Si", 0.5003, 0.3332, 0.5545], ["Si", 0.6665, 0.6665, 0.5544], ["Si", 0.8345, 0.0012, 0.5545], ["Si", 0.6673, 0.1666, 0.555], ["Si", 0.8327, 0.4996, 0.5547], ["Si", 0.0004, 0.8329, 0.5547], ["Si", 0.9999, 0.3336, 0.5549], ["C", 0.1667, 0.5, 0.5406], ["C", 0.3333, 0.8333, 0.5406], ["C", 0.1667, 1.0, 0.5406], ["C", 0.3333, 0.3333, 0.5406], ["C", 0.5, 0.6667, 0.5406], ["C", 0.5, 0.1667, 0.5406], ["C", 0.6667, 0.5, 0.5406], ["C", 0.8333, 0.8333, 0.5406], ["C", 0.6667, 1.0, 0.5406], ["C", 0.8333, 0.3333, 0.5406], ["C", 0.0, 0.6667, 0.5406], ["C", 0.0, 0.1667, 0.5406], ["Si", 0.1667, 0.5, 0.4984], ["Si", 0.3333, 0.8333, 0.4984], ["Si", 0.1667, 1.0, 0.4984], ["Si", 0.3333, 0.3333, 0.4984], ["Si", 0.5, 0.6667, 0.4984], ["Si", 0.5, 0.1667, 0.4984], ["Si", 0.6667, 0.5, 0.4984], ["Si", 0.8333, 0.8333, 0.4984], ["Si", 0.6667, 1.0, 0.4984], ["Si", 0.8333, 0.3333, 0.4984], ["Si", 0.0, 0.6667, 0.4984], ["Si", 0.0, 0.1667, 0.4984], ["C", 0.1667, 0.6667, 0.4843], ["C", 0.3333, 0.0, 0.4843], ["C", 0.1667, 0.1667, 0.4843], ["C", 0.3333, 0.5, 0.4843], ["C", 0.5, 0.8333, 0.4843], ["C", 0.5, 0.3333, 0.4843], ["C", 0.6667, 0.6667, 0.4843], ["C", 0.8333, 0.0, 0.4843], ["C", 0.6667, 0.1667, 0.4843], ["C", 0.8333, 0.5, 0.4843], ["C", 0.0, 0.8333, 0.4843], ["C", 0.0, 0.3333, 0.4843], ["Si", 0.1667, 0.6667, 0.4423], ["Si", 0.3333, 0.0, 0.4423], ["Si", 0.1667, 0.1667, 0.4423], ["Si", 0.3333, 0.5, 0.4423], ["Si", 0.5, 0.8333, 0.4423], ["Si", 0.5, 0.3333, 0.4423], ["Si", 0.6667, 0.6667, 0.4423], ["Si", 0.8333, 0.0, 0.4423], ["Si", 0.6667, 0.1667, 0.4423], ["Si", 0.8333, 0.5, 0.4423], ["Si", 0.0, 0.8333, 0.4423], ["Si", 0.0, 0.3333, 0.4423], ["C", 1.0, 0.5, 0.4284], ["C", 0.1667, 0.8333, 0.4284], ["C", 0.0, 0.0, 0.4284], ["C", 0.1667, 0.3333, 0.4284], ["C", 0.3333, 0.6667, 0.4284], ["C", 0.3333, 0.1667, 0.4284], ["C", 0.5, 0.5, 0.4284], ["C", 0.6667, 0.8333, 0.4284], ["C", 0.5, 1.0, 0.4284], ["C", 0.6667, 0.3333, 0.4284], ["C", 0.8333, 0.6667, 0.4284], ["C", 0.8333, 0.1667, 0.4284], ["Si", 1.0, 0.5, 0.3862], ["Si", 0.1667, 0.8333, 0.3862], ["Si", 0.0, 0.0, 0.3862], ["Si", 0.1667, 0.3333, 0.3862], ["Si", 0.3333, 0.6667, 0.3862], ["Si", 0.3333, 0.1667, 0.3862], ["Si", 0.5, 0.5, 0.3862], ["Si", 0.6667, 0.8333, 0.3862], ["Si", 0.5, 1.0, 0.3862], ["Si", 0.6667, 0.3333, 0.3862], ["Si", 0.8333, 0.6667, 0.3862], ["Si", 0.8333, 0.1667, 0.3862], ["C", 0.1667, 0.6667, 0.3721], ["C", 0.3333, 0.0, 0.3721], ["C", 0.1667, 0.1667, 0.3721], ["C", 0.3333, 0.5, 0.3721], ["C", 0.5, 0.8333, 0.3721], ["C", 0.5, 0.3333, 0.3721], ["C", 0.6667, 0.6667, 0.3721], ["C", 0.8333, 0.0, 0.3721], ["C", 0.6667, 0.1667, 0.3721], ["C", 0.8333, 0.5, 0.3721], ["C", 0.0, 0.8333, 0.3721], ["C", 0.0, 0.3333, 0.3721], ["H", 0.1667, 0.6667, 0.3483], ["H", 0.3333, 0.0, 0.3483], ["H", 0.1667, 0.1667, 0.3483], ["H", 0.3333, 0.5, 0.3483], ["H", 0.5, 0.8333, 0.3483], ["H", 0.5, 0.3333, 0.3483], ["H", 0.6667, 0.6667, 0.3483], ["H", 0.8333, 0.0, 0.3483], ["H", 0.6667, 0.1667, 0.3483], ["H", 0.8333, 0.5, 0.3483], ["H", 0.0, 0.8333, 0.3483], ["H", 0.0, 0.3333, 0.3483], ["Si", 0.9977, 0.4966, 0.9999], ["Si", 0.1633, 0.8304, 0.999], ["Si", 0.9964, 0.9949, 0.9996], ["Si", 0.1672, 0.3273, 0.0001], ["Si", 0.3234, 0.6579, 0.0007], ["Si", 0.3317, 0.1649, 0.0006], ["Si", 0.4991, 0.5041, 0.9995], ["Si", 0.6603, 0.8337, 0.0007], ["Si", 0.5006, 0.0029, 0.0004], ["Si", 0.664, 0.3324, 0.9997], ["Si", 0.8317, 0.6665, 1.0], ["Si", 0.8356, 0.1677, 0.9991], ["C", 0.1618, 0.6646, 0.014], ["C", 0.3313, 0.9978, 0.0134], ["C", 0.1636, 0.1609, 0.0141], ["C", 0.3312, 0.4971, 0.0143], ["C", 0.4928, 0.8305, 0.0137], ["C", 0.4984, 0.3343, 0.0134], ["C", 0.666, 0.6687, 0.0138], ["C", 0.8311, 0.9989, 0.0133], ["C", 0.6678, 0.1678, 0.0138], ["C", 0.8312, 0.4986, 0.0132], ["C", 0.9987, 0.831, 0.014], ["C", 0.0012, 0.3324, 0.0137], ["Si", 0.1656, 0.6664, 0.056], ["Si", 0.3326, 0.9992, 0.0558], ["Si", 0.1659, 0.1653, 0.056], ["Si", 0.333, 0.4993, 0.0561], ["Si", 0.4983, 0.8326, 0.056], ["Si", 0.4997, 0.3336, 0.0558], ["Si", 0.6667, 0.6671, 0.0559], ["Si", 0.8332, 0.9999, 0.0557], ["Si", 0.6671, 0.1671, 0.0559], ["Si", 0.833, 0.4997, 0.0558], ["Si", 0.9999, 0.8329, 0.0559], ["Si", 0.0003, 0.3332, 0.0558], ["C", 0.1667, 0.5, 0.07], ["C", 0.3333, 0.8333, 0.07], ["C", 0.1667, 1.0, 0.07], ["C", 0.3333, 0.3333, 0.07], ["C", 0.5, 0.6667, 0.07], ["C", 0.5, 0.1667, 0.07], ["C", 0.6667, 0.5, 0.07], ["C", 0.8333, 0.8333, 0.07], ["C", 0.6667, 1.0, 0.07], ["C", 0.8333, 0.3333, 0.07], ["C", 0.0, 0.6667, 0.07], ["C", 0.0, 0.1667, 0.07], ["Si", 0.1667, 0.5, 0.1122], ["Si", 0.3333, 0.8333, 0.1122], ["Si", 0.1667, 1.0, 0.1122], ["Si", 0.3333, 0.3333, 0.1122], ["Si", 0.5, 0.6667, 0.1122], ["Si", 0.5, 0.1667, 0.1122], ["Si", 0.6667, 0.5, 0.1122], ["Si", 0.8333, 0.8333, 0.1122], ["Si", 0.6667, 1.0, 0.1122], ["Si", 0.8333, 0.3333, 0.1122], ["Si", 0.0, 0.6667, 0.1122], ["Si", 0.0, 0.1667, 0.1122], ["C", 0.1667, 0.6667, 0.1263], ["C", 0.3333, 0.0, 0.1263], ["C", 0.1667, 0.1667, 0.1263], ["C", 0.3333, 0.5, 0.1263], ["C", 0.5, 0.8333, 0.1263], ["C", 0.5, 0.3333, 0.1263], ["C", 0.6667, 0.6667, 0.1263], ["C", 0.8333, 0.0, 0.1263], ["C", 0.6667, 0.1667, 0.1263], ["C", 0.8333, 0.5, 0.1263], ["C", 0.0, 0.8333, 0.1263], ["C", 0.0, 0.3333, 0.1263], ["Si", 0.1667, 0.6667, 0.1683], ["Si", 0.3333, 0.0, 0.1683], ["Si", 0.1667, 0.1667, 0.1683], ["Si", 0.3333, 0.5, 0.1683], ["Si", 0.5, 0.8333, 0.1683], ["Si", 0.5, 0.3333, 0.1683], ["Si", 0.6667, 0.6667, 0.1683], ["Si", 0.8333, 0.0, 0.1683], ["Si", 0.6667, 0.1667, 0.1683], ["Si", 0.8333, 0.5, 0.1683], ["Si", 0.0, 0.8333, 0.1683], ["Si", 0.0, 0.3333, 0.1683], ["C", 1.0, 0.5, 0.1822], ["C", 0.1667, 0.8333, 0.1822], ["C", 0.0, 0.0, 0.1822], ["C", 0.1667, 0.3333, 0.1822], ["C", 0.3333, 0.6667, 0.1822], ["C", 0.3333, 0.1667, 0.1822], ["C", 0.5, 0.5, 0.1822], ["C", 0.6667, 0.8333, 0.1822], ["C", 0.5, 1.0, 0.1822], ["C", 0.6667, 0.3333, 0.1822], ["C", 0.8333, 0.6667, 0.1822], ["C", 0.8333, 0.1667, 0.1822], ["Si", 1.0, 0.5, 0.2244], ["Si", 0.1667, 0.8333, 0.2244], ["Si", 0.0, 0.0, 0.2244], ["Si", 0.1667, 0.3333, 0.2244], ["Si", 0.3333, 0.6667, 0.2244], ["Si", 0.3333, 0.1667, 0.2244], ["Si", 0.5, 0.5, 0.2244], ["Si", 0.6667, 0.8333, 0.2244], ["Si", 0.5, 1.0, 0.2244], ["Si", 0.6667, 0.3333, 0.2244], ["Si", 0.8333, 0.6667, 0.2244], ["Si", 0.8333, 0.1667, 0.2244], ["C", 0.1667, 0.6667, 0.2385], ["C", 0.3333, 0.0, 0.2385], ["C", 0.1667, 0.1667, 0.2385], ["C", 0.3333, 0.5, 0.2385], ["C", 0.5, 0.8333, 0.2385], ["C", 0.5, 0.3333, 0.2385], ["C", 0.6667, 0.6667, 0.2385], ["C", 0.8333, 0.0, 0.2385], ["C", 0.6667, 0.1667, 0.2385], ["C", 0.8333, 0.5, 0.2385], ["C", 0.0, 0.8333, 0.2385], ["C", 0.0, 0.3333, 0.2385], ["H", 0.1667, 0.6667, 0.2623], ["H", 0.3333, 0.0, 0.2623], ["H", 0.1667, 0.1667, 0.2623], ["H", 0.3333, 0.5, 0.2623], ["H", 0.5, 0.8333, 0.2623], ["H", 0.5, 0.3333, 0.2623], ["H", 0.6667, 0.6667, 0.2623], ["H", 0.8333, 0.0, 0.2623], ["H", 0.6667, 0.1667, 0.2623], ["H", 0.8333, 0.5, 0.2623], ["H", 0.0, 0.8333, 0.2623], ["H", 0.0, 0.3333, 0.2623], ["O", 0.6311, 0.3191, 0.9002], ["O", 0.0001, 0.4952, 0.9629], ["O", 0.3341, 0.1635, 0.9638], ["O", 0.8263, 0.1056, 0.8976], ["Y", 0.5488, 0.6747, 0.6748], ["B", 0.9595, 0.1137, 0.9001], ["O", 0.6436, 0.8364, 0.9639], ["Y", 0.8464, 0.3812, 0.7473], ["Y", 0.9722, 0.6286, 0.8022], ["O", 0.1262, 0.6131, 0.7015], ["O", 0.6493, 0.1666, 0.753], ["Y", 0.5145, 0.3547, 0.6786], ["O", 0.1525, 0.4634, 0.8448], ["O", 0.3431, 0.5043, 0.7642], ["O", 0.3257, 0.6101, 0.9037], ["O", 0.0265, 0.0129, 0.6456], ["O", 0.3019, 0.2946, 0.8122], ["O", 0.8232, 0.6786, 0.9022], ["Y", 0.9797, 0.839, 0.8636], ["O", 0.6553, 0.3194, 0.6479], ["Y", 0.6557, 0.1445, 0.6781], ["O", 0.5042, 0.516, 0.9632], ["O", 0.133, 0.8152, 0.8989], ["Y", 0.185, 0.0162, 0.6781], ["O", 0.6781, 0.1615, 0.8517], ["O", 0.0081, 0.4884, 0.8986], ["O", 0.3574, 0.6696, 0.6469], ["O", 0.5449, 0.3797, 0.7912], ["O", 0.4674, 0.4975, 0.8911], ["Y", 0.4557, 0.8193, 0.9378], ["O", 0.0769, 0.2521, 0.8952], ["B", 0.4584, 0.6173, 0.8988], ["O", 0.3874, 0.0249, 0.698], ["O", 0.8909, 0.6082, 0.7531], ["B", 0.4492, 0.3355, 0.814], ["O", 0.9921, 0.5104, 0.6471], ["O", 0.8434, 0.1699, 0.6496], ["O", 0.6895, 0.9861, 0.7012], ["O", 0.1643, 0.8042, 0.8292], ["O", 0.9696, 0.8565, 0.6995], ["Y", 0.0394, 0.3833, 0.6782], ["Y", 0.6211, 0.919, 0.7465], ["Y", 0.4618, 0.1237, 0.8736], ["O", 0.0169, 0.1824, 0.7064], ["O", 0.8338, 0.6715, 0.9631], ["Y", 0.1913, 0.0248, 0.806], ["O", 0.168, 0.6118, 0.7874], ["O", 0.627, 0.9634, 0.8002], ["O", 0.303, 0.6411, 0.9641], ["O", 0.3933, 0.8583, 0.7555], ["O", 0.1681, 0.8369, 0.6497], ["O", 0.4921, 0.3243, 0.8434], ["Y", 0.4043, 0.089, 0.7453], ["O", 0.437, 0.7169, 0.7097], ["O", 0.1754, 0.9943, 0.7563], ["Y", 0.3654, 0.8311, 0.8051], ["O", 0.7875, 0.868, 0.8497], ["Y", 0.9309, 0.3054, 0.8607], ["Y", 0.6914, 0.1806, 0.9334], ["O", 0.3393, 0.1799, 0.6479], ["Y", 0.14, 0.4438, 0.9344], ["Y", 0.9771, 0.6396, 0.9307], ["O", 0.4923, 0.4927, 0.646], ["Y", 0.2579, 0.6268, 0.7421], ["Y", 0.328, 0.8048, 0.6783], ["Y", 0.1923, 0.6709, 0.8684], ["Y", 0.8671, 0.987, 0.6778], ["O", 0.9616, 0.8511, 0.8003], ["O", 0.8414, 0.1745, 0.9628], ["Y", 0.9354, 0.8385, 0.7485], ["O", 0.8792, 0.6002, 0.8468], ["O", 0.4108, 0.0607, 0.8019], ["Y", 0.5417, 0.5137, 0.7507], ["O", 0.8688, 0.3839, 0.7981], ["O", 0.499, 0.984, 0.647], ["O", 0.6567, 0.3289, 0.9627], ["O", 0.3316, 0.1871, 0.9023], ["O", 0.9907, 0.9795, 0.9628], ["O", 0.69, 0.8474, 0.6459], ["O", 0.5802, 0.7525, 0.9041], ["Y", 0.6835, 0.5053, 0.8718], ["O", 0.4145, 0.8082, 0.8515], ["Y", 0.6523, 0.1878, 0.8038], ["Y", 0.8321, 0.9621, 0.8056], ["Y", 0.1726, 0.0098, 0.9327], ["Y", 0.1425, 0.3902, 0.7974], ["Y", 0.6351, 0.9326, 0.8669], ["O", 0.449, 0.2972, 0.7252], ["Y", 0.7926, 0.8178, 0.9348], ["O", 0.521, 0.0002, 0.9037], ["O", 0.1745, 0.3171, 0.9641], ["O", 0.6992, 0.7694, 0.7599], ["Y", 0.9142, 0.6155, 0.6832], ["O", 0.6359, 0.5661, 0.7025], ["O", 0.0255, 0.3247, 0.7481], ["B", 0.9867, 0.1867, 0.7364], ["O", 0.9742, 0.9943, 0.9043], ["O", 0.8228, 0.6624, 0.6469], ["O", 0.1652, 0.3428, 0.6476], ["O", 0.172, 0.0595, 0.8531], ["Y", 0.2586, 0.2831, 0.8645], ["O", 0.5118, 0.0124, 0.9637], ["O", 0.9141, 0.0629, 0.7535], ["Y", 0.4867, 0.348, 0.9361], ["O", 0.1573, 0.8274, 0.9618], ["O", 0.9736, 0.1849, 0.8233], ["O", 0.8236, 0.367, 0.6987]]}, "definitions": "The barrier for holes is the channel's valence edge less the insulator's, and that for electrons is the insulator's conduction edge less the channel's. By our own rule, the glass's valence edge passes over one filled level for every 20 anions, which in oxides usually puts it 0.2 to 0.7 eV under the highest, and with nitrogen can put it further. Its conduction edge passes over up to as many empty levels that are spread over fewer than ten atoms.", "run_times": ["r²SCAN and HSE06 on the channel's crystal (8 atoms): 8 s on 16 vCPUs (Intel Xeon).", "melt, quench and vibrations of the glass with PET-MAD, 6 runs (100 atoms): 1,810 to 1,949 s each on 4 vCPUs (AMD EPYC).", "r²SCAN relaxation of the glass in the DFT code, 6 runs (100 atoms): 137 to 576 s each on 16 vCPUs (Intel Xeon).", "levels of the glass in the DFT code, once with HSE06 and twice with dielectric-dependent PBE0, 6 runs (100 atoms): 255 to 721 s each on 16 vCPUs (Intel Xeon).", "melt and quench of the insulator on the channel with PET-MAD, 10 runs (275 atoms): 1,012 to 1,411 s each on 16 vCPUs (AMD EPYC, Intel Xeon).", "r²SCAN relaxation of the stack in the DFT code, 10 runs (371 atoms): 254 to 728 s each on 16 vCPUs (Intel Xeon)."]}